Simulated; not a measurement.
{"material": "amorphous Si₀.₈B₀.₂O₁.₉ on 4H-SiC", "family": "amorphous insulators on GaN and silicon carbide", "design": {"channel": "4H-SiC", "host": "Si", "guest": "B", "share": 0.2, "nitrogen": 0}, "what": "one cell of amorphous Si₀.₈B₀.₂O₁.₉", "formula": "B8O76Si32", "method": "Quenched from the melt with the learned potential PET-MAD, which also gave the vibrations, and relaxed with its cell in r²SCAN (our DFT code). The gap with vibrations is from one snapshot, so its difference from the gap at rest is noisy. A gap is at Γ. It passes over one filled level for every 20 anions, and up to as many empty ones that are spread over fewer than ten atoms. The optical permittivity is from r²SCAN in VASP.", "check_against_measurements": {"summary": "Barriers for holes were compared with 18 photoemission values from three groups, mostly of simple oxides on GaN. A change of insulator within one group's values was 0.63 eV off, against 1.03 eV for predicting no change, but among the metal oxides alone it was hardly better than predicting no change. Barriers for electrons failed the same check (1.6 eV off, no better than no change), and oxynitrides, the interface's own dipole and the other properties are unchecked.", "properties": {"barrier for holes": {"bar": "missed, with an error in a change of 0.63 eV, where 0.5 was allowed and predicting no change gives 1.03", "least_change_taken_as_resolved": "0.65 eV"}}, "failed": {"barrier for electrons": "an error in a change of 1.63 eV, against a bar of 0.50 and 1.60 for predicting no change"}}, "known_limit": "Against 12 measured cases on GaN and SiC, ten of this method's conduction edges were within about 0.8 eV, as often high as low. MgO's was about 3 eV too low, and that of an oxide of Al and Ti 1.5 eV too high. So a change in the barrier for electrons between insulators was no better than predicting none.", "caveats": ["By our own rule, a cell is partly crystallised if its cations' strongest Bragg peak is over half a perfect crystal's. Glassy ones have 0.15 to 0.4 of it, and some lie between.", "The hybrid's gaps of these glasses can miss those of real films by about 2 eV either way. Silica's is 9.9 eV against a measured 8.9 (Afanas'ev and Stesmans, 2000), and MgO's barriers on GaN are 2.3 eV for holes and 0.1 for electrons, against a measured 1.2 and 2.8 (Supardan and colleagues, 2019)."], "quench_ps": 13.8, "partly_crystallised": false, "density_g_cm3": 2.164, "optical_permittivity_zz": 2.126, "gap_ev": {"r2scan": 6.415, "hse06": 7.517, "dielectric_dependent_pbe0": 10.596, "dielectric_dependent_pbe0_with_vibrations": 10.126}, "cations": {"B": {"anions_around": 3.0, "median_bond_angstrom": 1.371}, "Si": {"anions_around": 4.0, "median_bond_angstrom": 1.622}}, "largest_force_left_ev_angstrom": 0.056, "structure_from_learned_potential": {"lattice_angstrom": [[11.893, 0.0, 0.0], [0.0, 11.893, 0.0], [0.0, 0.0, 11.893]], "sites_fractional": [["O", 0.7297, 0.2134, 0.7418], ["Si", 0.8065, 0.2622, 0.4469], ["O", 0.9534, 0.0801, 0.2723], ["Si", 0.0567, 0.2821, 0.7863], ["Si", 0.1587, 0.7031, 0.2332], ["O", 0.0408, 0.479, 0.3661], ["O", 0.4392, 0.444, 0.6815], ["Si", 0.5486, 0.5875, 0.3453], ["B", 0.1283, 0.941, 0.5505], ["O", 0.5507, 0.3428, 0.8503], ["O", 0.6805, 0.6341, 0.7436], ["O", 0.5734, 0.8258, 0.7212], ["O", 0.331, 0.5357, 0.5462], ["O", 0.4215, 0.5607, 0.029], ["Si", 0.6547, 0.3766, 0.9335], ["O", 0.9825, 0.9, 0.7872], ["O", 0.8764, 0.9501, 0.0258], ["Si", 0.8266, 0.9058, 0.147], ["O", 0.0897, 0.0109, 0.151], ["O", 0.4125, 0.9664, 0.6716], ["O", 0.4736, 0.6402, 0.6404], ["Si", 0.6513, 0.1703, 0.6409], ["O", 0.1489, 0.8505, 0.481], ["Si", 0.1302, 0.4928, 0.1021], ["O", 0.9386, 0.2491, 0.4803], ["O", 0.3232, 0.1645, 0.0067], ["Si", 0.785, 0.5293, 0.4251], ["B", 0.415, 0.5421, 0.6265], ["O", 0.2968, 0.3307, 0.8796], ["Si", 0.36, 0.4486, 0.445], ["O", 0.0014, 0.4984, 0.1482], ["B", 0.6896, 0.5218, 0.7681], ["Si", 0.2928, 0.3719, 0.2296], ["O", 0.8316, 0.968, 0.648], ["O", 0.3546, 0.3164, 0.4812], ["Si", 0.8181, 0.2152, 0.843], ["O", 0.2794, 0.2492, 0.2838], ["O", 0.4856, 0.4836, 0.4072], ["O", 0.17, 0.8051, 0.1447], ["O", 0.6565, 0.4451, 0.6875], ["Si", 0.292, 0.9895, 0.7272], ["O", 0.7528, 0.9924, 0.2226], ["Si", 0.8251, 0.0618, 0.3185], ["O", 0.1428, 0.4903, 0.9689], ["Si", 0.0621, 0.2707, 0.5343], ["O", 0.2997, 0.1108, 0.7912], ["Si", 0.8292, 0.8348, 0.9634], ["Si", 0.0003, 0.766, 0.8139], ["O", 0.2322, 0.7278, 0.3446], ["O", 0.0538, 0.6052, 0.5233], ["O", 0.9426, 0.8893, 0.2196], ["O", 0.3448, 0.8294, 0.4727], ["Si", 0.4968, 0.4828, 0.113], ["Si", 0.3781, 0.0235, 0.2945], ["O", 0.3617, 0.1011, 0.4072], ["O", 0.1201, 0.4038, 0.7774], ["O", 0.0873, 0.4061, 0.5407], ["O", 0.7171, 0.4853, 0.874], ["O", 0.7818, 0.1896, 0.3333], ["Si", 0.8608, 0.9652, 0.7807], ["O", 0.2618, 0.8928, 0.8178], ["O", 0.5516, 0.8776, 0.5138], ["O", 0.0296, 0.6798, 0.2692], ["O", 0.8481, 0.5582, 0.307], ["O", 0.1892, 0.3789, 0.1443], ["O", 0.7646, 0.7976, 0.0829], ["O", 0.2584, 0.9588, 0.2773], ["O", 0.13, 0.7442, 0.8458], ["O", 0.285, 0.9779, 0.0584], ["Si", 0.557, 0.6929, 0.7375], ["Si", 0.9773, 0.5544, 0.2708], ["Si", 0.5455, 0.368, 0.716], ["O", 0.3043, 0.5439, 0.8361], ["O", 0.5508, 0.56, 0.2119], ["O", 0.9205, 0.741, 0.9235], ["O", 0.8646, 0.0866, 0.8426], ["O", 0.3074, 0.7383, 0.9348], ["O", 0.6671, 0.5908, 0.409], ["B", 0.2325, 0.7933, 0.8661], ["Si", 0.2008, 0.9347, 0.1556], ["Si", 0.5378, 0.9289, 0.6393], ["Si", 0.9434, 0.6705, 0.5734], ["O", 0.2811, 0.4613, 0.3345], ["O", 0.9618, 0.6879, 0.7083], ["O", 0.9269, 0.2953, 0.8253], ["O", 0.5995, 0.4168, 0.0509], ["O", 0.1626, 0.2049, 0.4684], ["O", 0.497, 0.7117, 0.3634], ["O", 0.9112, 0.7943, 0.5238], ["O", 0.8279, 0.9861, 0.432], ["O", 0.4033, 0.0893, 0.1758], ["O", 0.8435, 0.5831, 0.5368], ["O", 0.7718, 0.8834, 0.8488], ["Si", 0.8988, 0.9307, 0.5341], ["B", 0.0615, 0.4983, 0.4776], ["B", 0.998, 0.9927, 0.215], ["Si", 0.3812, 0.6255, 0.9164], ["O", 0.6146, 0.0405, 0.6518], ["O", 0.201, 0.9864, 0.6262], ["O", 0.7451, 0.2727, 0.946], ["O", 0.7224, 0.1983, 0.5309], ["O", 0.1238, 0.204, 0.8782], ["O", 0.4123, 0.3909, 0.1681], ["O", 0.7757, 0.3938, 0.4363], ["Si", 0.2612, 0.1984, 0.8893], ["B", 0.3397, 0.0784, 0.0792], ["O", 0.1998, 0.5956, 0.1601], ["O", 0.061, 0.2257, 0.6627], ["B", 0.2416, 0.8027, 0.4322], ["Si", 0.2178, 0.4423, 0.8647], ["Si", 0.2879, 0.2164, 0.4154], ["Si", 0.4689, 0.8329, 0.416], ["O", 0.4723, 0.929, 0.3182], ["O", 0.5416, 0.252, 0.6459], ["O", 0.023, 0.9864, 0.5421], ["O", 0.496, 0.6622, 0.8546]]}, "structure_after_r2scan": {"lattice_angstrom": [[12.134, -0.117, -0.131], [-0.117, 11.598, -0.279], [-0.131, -0.279, 12.014]], "sites_fractional": [["O", 0.7423, 0.2402, 0.7299], ["Si", 0.8057, 0.2521, 0.4446], ["O", 0.9506, 0.0748, 0.2705], ["Si", 0.0579, 0.2766, 0.786], ["Si", 0.1556, 0.6962, 0.2372], ["O", 0.0417, 0.4624, 0.3626], ["O", 0.4372, 0.4494, 0.6776], ["Si", 0.5501, 0.5855, 0.3472], ["B", 0.1311, 0.9416, 0.553], ["O", 0.5497, 0.3452, 0.84], ["O", 0.6721, 0.6567, 0.7654], ["O", 0.5611, 0.8454, 0.7385], ["O", 0.3344, 0.5475, 0.5447], ["O", 0.4174, 0.5641, 0.0331], ["Si", 0.6477, 0.3831, 0.9309], ["O", 0.9835, 0.9121, 0.7869], ["O", 0.8755, 0.9505, 0.0215], ["Si", 0.8317, 0.8939, 0.1362], ["O", 0.0955, 0.0108, 0.1635], ["O", 0.4142, 0.9862, 0.6637], ["O", 0.4726, 0.6515, 0.6513], ["Si", 0.6588, 0.1801, 0.6378], ["O", 0.1552, 0.8548, 0.4762], ["Si", 0.1256, 0.4811, 0.1011], ["O", 0.9355, 0.2391, 0.478], ["O", 0.3129, 0.1611, 0.0167], ["Si", 0.7862, 0.5223, 0.421], ["B", 0.4149, 0.5508, 0.628], ["O", 0.2947, 0.3326, 0.8958], ["Si", 0.3589, 0.4557, 0.4425], ["O", 0.0003, 0.4835, 0.147], ["B", 0.6804, 0.5409, 0.7814], ["Si", 0.288, 0.3679, 0.2262], ["O", 0.8356, 0.965, 0.6414], ["O", 0.3435, 0.3242, 0.4814], ["Si", 0.8184, 0.2274, 0.8392], ["O", 0.2695, 0.2468, 0.2842], ["O", 0.4846, 0.4845, 0.4093], ["O", 0.1595, 0.7963, 0.1489], ["O", 0.6503, 0.4655, 0.6936], ["Si", 0.2996, 0.9913, 0.7277], ["O", 0.7564, 0.9721, 0.2184], ["Si", 0.8264, 0.0498, 0.3145], ["O", 0.1379, 0.4868, 0.9697], ["Si", 0.0575, 0.2625, 0.5341], ["O", 0.3033, 0.1131, 0.7996], ["Si", 0.836, 0.8302, 0.95], ["Si", 0.009, 0.7762, 0.8069], ["O", 0.2351, 0.7243, 0.3443], ["O", 0.0541, 0.602, 0.5156], ["O", 0.9472, 0.8793, 0.2063], ["O", 0.3488, 0.833, 0.4733], ["Si", 0.4877, 0.4797, 0.112], ["Si", 0.3797, 0.0225, 0.2976], ["O", 0.3574, 0.1057, 0.4079], ["O", 0.1276, 0.3972, 0.7754], ["O", 0.0825, 0.4016, 0.5412], ["O", 0.7048, 0.5009, 0.8843], ["O", 0.7788, 0.1779, 0.329], ["Si", 0.8599, 0.9665, 0.7743], ["O", 0.2914, 0.8869, 0.8122], ["O", 0.5534, 0.8826, 0.5251], ["O", 0.0312, 0.6689, 0.2758], ["O", 0.8523, 0.543, 0.3068], ["O", 0.1859, 0.3669, 0.1389], ["O", 0.7747, 0.7829, 0.0627], ["O", 0.2658, 0.9481, 0.2775], ["O", 0.1367, 0.7625, 0.8388], ["O", 0.2767, 0.9697, 0.0617], ["Si", 0.5493, 0.7093, 0.7538], ["Si", 0.9785, 0.5396, 0.2713], ["Si", 0.5452, 0.3783, 0.7099], ["O", 0.3016, 0.5451, 0.8416], ["O", 0.5446, 0.5566, 0.2144], ["O", 0.9326, 0.7432, 0.9116], ["O", 0.8487, 0.0917, 0.8372], ["O", 0.3012, 0.7429, 0.9451], ["O", 0.6719, 0.5843, 0.4012], ["B", 0.2421, 0.7994, 0.8657], ["Si", 0.1992, 0.9275, 0.1599], ["Si", 0.5374, 0.9417, 0.6483], ["Si", 0.9484, 0.6688, 0.5666], ["O", 0.2833, 0.4651, 0.3304], ["O", 0.972, 0.6941, 0.6991], ["O", 0.9346, 0.2977, 0.8318], ["O", 0.5862, 0.4134, 0.0465], ["O", 0.1579, 0.1985, 0.4682], ["O", 0.5046, 0.7137, 0.3709], ["O", 0.9175, 0.7907, 0.5145], ["O", 0.8356, 0.9791, 0.4271], ["O", 0.3998, 0.0853, 0.1795], ["O", 0.8463, 0.5797, 0.5331], ["O", 0.7787, 0.8762, 0.8373], ["Si", 0.9045, 0.9293, 0.5302], ["B", 0.0603, 0.4896, 0.4738], ["B", 0.0003, 0.9875, 0.2142], ["Si", 0.3775, 0.6314, 0.9248], ["O", 0.6213, 0.0513, 0.6674], ["O", 0.1998, 0.9833, 0.6369], ["O", 0.7428, 0.2845, 0.9389], ["O", 0.725, 0.1852, 0.5252], ["O", 0.1238, 0.1987, 0.8757], ["O", 0.4031, 0.386, 0.1625], ["O", 0.7734, 0.3851, 0.4364], ["Si", 0.258, 0.1972, 0.8987], ["B", 0.3323, 0.0735, 0.085], ["O", 0.1962, 0.586, 0.1636], ["O", 0.0528, 0.219, 0.6605], ["B", 0.2464, 0.8048, 0.4312], ["Si", 0.2173, 0.4418, 0.8699], ["Si", 0.2789, 0.2178, 0.4146], ["Si", 0.472, 0.8378, 0.4233], ["O", 0.4758, 0.9341, 0.3283], ["O", 0.5521, 0.2623, 0.6317], ["O", 0.0274, 0.9863, 0.5442], ["O", 0.4877, 0.6748, 0.8655]]}, "run_times": ["r²SCAN and HSE06 on the channel's crystal in our DFT code (8 atoms): 8 s on 16 vCPUs (Intel Xeon).", "melt, quench and vibrations of the glass with PET-MAD, 6 runs (116 atoms): 1,017 to 2,958 s each on 4 vCPUs (AMD EPYC, Intel Xeon).", "r²SCAN relaxation of the glass in our DFT code, 6 runs (116 atoms): 87 to 425 s each on 16 vCPUs (AMD EPYC, Intel Xeon).", "levels of the glass in our DFT code, once with HSE06 and twice with dielectric-dependent PBE0, 6 runs (116 atoms): 215 to 599 s each on 16 vCPUs (AMD EPYC, Intel Xeon).", "melt and quench of the insulator on the channel with PET-MAD, 10 runs (296 atoms): 900 to 2,930 s each on 16 vCPUs (AMD EPYC, Intel Xeon).", "r²SCAN relaxation of the stack in our DFT code, 10 runs (392 atoms): 201 to 431 s each on 16 vCPUs (Intel Xeon)."]}